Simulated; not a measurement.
{"formula": "C12H13NO2", "space_group": "P2_1", "property": "spin–orbit splittings at the band edges", "method": {"name": "r²SCAN with spin–orbit coupling", "program": "dft", "known_error": "In our tests on 11 semiconductors with no atom heavier than tellurium, r²SCAN's split-off energies were typically 5% under the measured ones (in Carrier and Wei, arXiv:cond-mat/0403409), while its gaps are usually too narrow, and its spin splittings have had only one test against measurement (Sakano et al., arXiv:1205.3005)."}, "notes": ["The bands, and so the gap, were made self-consistent with spin–orbit coupling, with no atom moved.", "Coordinates of k are in the reciprocal axes of the conventional cell.", "The remaining notes are on the crystal's structure and ground state.", "In a crystal of molecules, the gap in r²SCAN+rVV10 was typically 35 to 45% narrower than by G₀W₀ in our tests."], "structure": {"cell": {"a": 7.956, "b": 5.683, "c": 11.047, "beta": 89.99}, "sites": [["C", "2a", 0.0477, 0, 0.3209], ["C", "2a", 0.0569, 0.3105, 0.8724], ["C", "2a", 0.0679, 0.4903, 0.7872], ["C", "2a", 0.1487, 0.2308, 0.3299], ["C", "2a", 0.1645, 0.3063, 0.9717], ["C", "2a", 0.1892, 0.6655, 0.8021], ["C", "2a", 0.2841, 0.4822, 0.9867], ["C", "2a", 0.2871, 0.7735, 0.4112], ["C", "2a", 0.2964, 0.6616, 0.9012], ["C", "2a", 0.3305, 0.9511, 0.2511], ["C", "2a", 0.4292, 0.1582, 0.6861], ["C", "2a", 0.4498, 0.8521, 0.35], ["H", "2a", 0.022, 0.469, 0.5954], ["H", "2a", 0.0365, 0.6734, 0.1381], ["H", "2a", 0.0828, 0.3857, 0.2967], ["H", "2a", 0.1534, 0.1667, 0.038], ["H", "2a", 0.1883, 0.2609, 0.4238], ["H", "2a", 0.2008, 0.804, 0.7351], ["H", "2a", 0.3368, 0.2245, 0.7505], ["H", "2a", 0.3545, 0.8987, 0.1575], ["H", "2a", 0.3647, 0.4803, 0.0658], ["H", "2a", 0.362, 0.0913, 0.6071], ["H", "2a", 0.3893, 0.7996, 0.9119], ["H", "2a", 0.4865, 0.4929, 0.6002], ["H", "2a", 0.4962, 0.0098, 0.7265], ["O", "2a", 0.2469, 0.6927, 0.5083], ["O", "2a", 0.2928, 0.1947, 0.2534], ["N", "2a", 0.1876, 0.8345, 0.3118]], "relaxed_in": "r²SCAN+rVV10", "starting_structure": "a measured one from the Crystallography Open Database"}, "values": {"r²SCAN_gap_without_the_coupling_eV": 4.44, "r²SCAN_gap_with_the_coupling_eV": 4.44, "valence_top_at": "zone-boundary point k = (0.5, 0, 0)", "conduction_bottom_at": "zone-boundary point k = (0.5, 0, 0.5)", "valence_spin_splitting_meV": 0, "valence_spin_splitting_coefficient_α_eV_Å": "under 0.05", "conduction_spin_splitting_meV": 0, "conduction_spin_splitting_coefficient_α_eV_Å": "under 0.05"}, "ground_state": {"method": "r²SCAN+rVV10", "program": "dft", "energy_above_hull_meV_per_atom": 213, "magnetic_order": "none"}, "notes_on_the_results": {"notes": ["Without the coupling, neither edge is a threefold level that lies clear of the other bands, so no split-off energy is given.", "Spins at the valence edge: the band's two branches lie within 1 meV of each other. Near the zone-boundary point k = (0.5, 0, 0) they have no splitting that is linear in k, or one with a coefficient under 0.05 eV Å.", "Spins at the conduction edge: the band's two branches lie within 1 meV of each other. Near the zone-boundary point k = (0.5, 0, 0.5) they have no splitting that is linear in k, or one with a coefficient under 0.05 eV Å."]}, "run_times": {"this_property": ["r²SCAN single point (56 atoms, 16 k-points): 20 s on 4 vCPUs (AMD EPYC).", "r²SCAN single point (56 atoms, 90 k-points): 22 s on 16 vCPUs (AMD EPYC).", "r²SCAN single point with band energies, 2 runs (56 atoms, 16 k-points): 18 s (bands at 31 k-points) and 33 s (bands at 73 k-points) on 16 vCPUs (AMD EPYC).", "r²SCAN+SOC single point with band energies (56 atoms, 16 k-points, with a search for the band edges over many further k-points): 1.8 min on 16 vCPUs (AMD EPYC).", "Together these used 50 vCPU-minutes."]}}